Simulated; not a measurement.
{"formula": "Ti4GeSe8", "space_group": "R-3m", "property": "plasma frequency and Fermi velocity", "method": {"name": "r²SCAN", "program": "The DFT code and BoltzTraP2 26.3.1", "known_error": "In our tests on 28 metals, its plasma frequencies missed the measured ones by 13% in the median and were mostly too high, most of all in the magnets Fe and FeSn, at 1.7 and 2.6 times the measured."}, "notes": ["BoltzTraP2 interpolated the bands from 231 irreducible k-points. The sums over the Fermi surface are at 300 K, without spin–orbit coupling. The plasma frequency is Drude's, unscreened. All electrons are taken to have one mean free path λ, which isn't calculated. Correlations that make electrons heavier are left out.", "These are the figures of the magnetic order that is given, and can change much with that order.", "The remaining notes are on the crystal's structure and ground state.", "Without a U, r²SCAN can turn an insulating sulfide or selenide with moments into a metal, as r²SCAN did GaV₄S₈ in our tests, though most such metals had no gap in HSE06 either.", "r²SCAN can give a metal moments that are too large, or that the real one lacks, and can choose the wrong order."], "caution": "The crystal's structure or ground state is in some doubt; see the notes after the results.", "values": {"plasma_frequency_eV": 1.56, "rms_fermi_velocity_1e5_m_per_s": 2.13, "resistivity_times_mean_free_path_1e-16_ohm_m2": 46.6, "lowest_plasma_frequency_eV": 0.65, "highest_plasma_frequency_eV": 1.86, "resistivity_times_mean_free_path_along_best_axis_1e-16_ohm_m2": 33.4, "resistivity_times_mean_free_path_along_worst_axis_1e-16_ohm_m2": 217, "spin_polarisation_of_current_percent": 71}, "structure": {"cell": {"a": 7.207, "c": 19.749}, "sites": [["Ti", "3a", 0, 0, 0], ["Ti", "9e", 0.5, 0, 0], ["Ge", "3b", 0, 0, 0.5], ["Se", "6c", 0, 0, 0.2576], ["Se", "18h", 0.1663, 0.8337, 0.078]], "relaxed_in": "r²SCAN", "starting_structure": "a calculated one from the Alexandria database"}, "ground_state": {"method": "r²SCAN", "program": "dft", "energy_above_hull_meV_per_atom": 73, "magnetic_order": "ferromagnetic", "kind_of_order_is_decided_in_this_method": false}, "notes_on_the_results": {"notes": ["The plasma frequency is 1.86 eV in the ab plane and 0.65 along c, with a root mean square of 1.56.", "The resistivity times λ is 33.4 × 10⁻¹⁶ Ω m² in the ab plane and 217 along c, with a harmonic mean of 46.6.", "The mean plasma frequency is 1.44 eV for the majority spin and 0.60 eV for the minority spin, which add in squares. In these sums the two spins have 0.40 and 0.07 states per eV and atom, with root-mean-square velocities of 2.13 and 2.16 × 10⁵ m/s. With one relaxation time, the current's spin polarisation is 71%, in favour of the majority spin.", "The remaining notes are on the crystal's structure and ground state.", "The magnetic order is undecided, since the lowest states are too close to rank with confidence."]}, "run_times": {"this_property": ["r²SCAN single point with band energies, 5 runs (13 atoms, 400 k-points, spin-polarised): from 32 s (bands at 85 k-points) to 48 s (bands at 320 k-points) on 16 vCPUs, summing to 3.2 min.", "BoltzTraP2, band interpolation and Boltzmann transport, 3 runs (13 atoms, 11 bands): from 4 s (40 irreducible k-points) to 5 s (231 irreducible k-points) on 4 vCPUs (AMD EPYC), summing to 13 s.", "Together these used 52 vCPU-minutes."]}}